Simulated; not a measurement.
{"formula": "CeRh", "space_group": "Cmcm", "property": "magnetic moments under pressure", "method": {"name": "r²SCAN, from cells of slightly less and more volume with the shape and atoms relaxed, at 0 K", "program": "dft", "known_error": "In our tests of r²SCAN on three strongly magnetic metals, the net moment's fall with pressure was within 12% of the measured one in two of them, but three times too small in YFe₂, and in 29 crystals whose d ln m/d ln V was 1 or more, another meta-GGA found no magnetic order in half, and typically differed by a factor of two in the rest."}, "notes": ["The remaining notes are on the crystal's structure and ground state.", "r²SCAN leaves the 4f electron of trivalent Ce at the Fermi level, which can make an insulator a metal. A partly filled 4f shell has several states in r²SCAN, and a calculation can end in one that is up to 0.1 eV per atom above the lowest."], "caution": "Some of these results are doubtful; see the notes after them.", "structure": {"cell": {"a": 3.818, "b": 11.509, "c": 3.941}, "sites": [["Ce", "4c", 0, 0.1368, 0.25], ["Rh", "4c", 0, 0.4035, 0.25]], "relaxed_in": "r²SCAN", "starting_structure": "a calculated one from the Materials Project"}, "values": {"log_moment_slope_with_log_volume": null, "hydrostatic_bulk_modulus_GPa": null}, "ground_state": {"method": "r²SCAN", "program": "dft", "energy_above_hull_meV_per_atom": 0, "magnetic_order": "ferromagnetic", "kind_of_order_is_decided_in_this_method": false}, "notes_on_the_results": {"notes": ["Under pressure the cell has a strain that costs next to nothing, so no slope is given.", "Its elastic constants didn't settle whether the structure is mechanically stable, and these results are for it with its symmetry kept.", "The remaining notes are on the crystal's structure and ground state.", "The magnetic order is undecided, since the lowest states are too close to rank with confidence. DFT often gives a metal weak moments that the real one lacks, so this one's may not be real."]}, "run_times": {"this_property": ["r²SCAN relaxation in a fixed cell, 4 runs (4 atoms, 2,304 k-points, spin-polarised): from 2.4 min (1 step) to 4.6 min (5 steps) on 16 vCPUs (AMD EPYC), summing to 14 min."]}}